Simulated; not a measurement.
{"formula": "BaAu2Sn4", "space_group": "P4_2/mnm", "property": "plasma frequency and Fermi velocity", "method": {"name": "r²SCAN", "program": "The DFT code and BoltzTraP2 26.3.1", "known_error": "In our tests on 28 metals, its plasma frequencies missed the measured ones by 13% in the median and were mostly too high, most of all in the magnets Fe and FeSn, at 1.7 and 2.6 times the measured."}, "notes": ["BoltzTraP2 interpolated the bands from 399 irreducible k-points. The sums over the Fermi surface are at 300 K, without spin–orbit coupling. The plasma frequency is Drude's, unscreened. All electrons are taken to have one mean free path λ, which isn't calculated. Correlations that make electrons heavier are left out.", "The remaining notes are on the crystal's structure and ground state.", "r²SCAN puts grey tin, the reference for Sn, about 0.1 eV per atom too far below white tin, the metal (against the real difference in Mehl et al., arXiv:2010.07168). So a metal's formation energy can be about 0.1 eV too high for each Sn atom, as our fit to measured intermetallics also finds, with a wide scatter. That changes its energy above the hull only where elemental Sn is a competing phase."], "values": {"plasma_frequency_eV": 4.63, "rms_fermi_velocity_1e5_m_per_s": 6.9, "resistivity_times_mean_free_path_1e-16_ohm_m2": 17.3, "lowest_plasma_frequency_eV": 4.1, "highest_plasma_frequency_eV": 4.87, "resistivity_times_mean_free_path_along_best_axis_1e-16_ohm_m2": 15.5, "resistivity_times_mean_free_path_along_worst_axis_1e-16_ohm_m2": 22.4}, "structure": {"cell": {"a": 8.966, "c": 4.617}, "sites": [["Ba", "2a", 0, 0, 0], ["Au", "4f", 0.2856, 0.2856, 0], ["Sn", "8i", 0.1716, 0.5806, 0]], "relaxed_in": "r²SCAN", "starting_structure": "a calculated one from the Alexandria database"}, "ground_state": {"method": "r²SCAN", "program": "dft", "energy_above_hull_meV_per_atom": 116, "magnetic_order": "none"}, "notes_on_the_results": {"notes": ["The plasma frequency is 4.87 eV in the ab plane and 4.10 along c, with a root mean square of 4.63. On their own k-mesh, these sums have 0.46 states per eV and atom at the Fermi level.", "The resistivity times λ is 15.5 × 10⁻¹⁶ Ω m² in the ab plane and 22.4 along c, with a harmonic mean of 17.3."]}, "run_times": {"this_property": ["r²SCAN single point with band energies, 7 runs (14 atoms, 108 k-points): from 11 s (bands at 33 k-points) to 48 s (bands at 320 k-points) on 16 vCPUs, summing to 3.2 min.", "BoltzTraP2, band interpolation and Boltzmann transport, 4 runs (14 atoms): from 5 s (8 bands, 33 irreducible k-points) to 8 s (10 bands, 399 irreducible k-points) on 4 vCPUs (AMD EPYC), summing to 24 s.", "Together these used 53 vCPU-minutes."]}}